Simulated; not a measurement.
{"formula": "GaAlN2", "space_group": "I-42d", "property": "self-trapping of a carrier as a small polaron", "of": {"carrier": "hole"}, "method": {"name": "r²SCAN supercell at one k-point, searched from several distortions in PBEsol, with the carrier's self-interaction avoided by taking its energy from an orbital of the distorted, neutral cell and its forces from a run with a twentieth of it", "program": "VASP 6.6.1, with our DFT code for the permittivities", "known_error": "In 34 cases in oxides and halides, of which only three were free holes, it agreed with measurement on whether a carrier traps itself."}, "notes": ["A starting distortion around a single atom was calculated for N, and for no other element.", "The remaining notes are on the crystal's structure and ground state.", "The gap in r²SCAN is typically 20 to 30% too narrow, by our tests."], "caution": "The crystal's structure or ground state is in some doubt; see the notes after the results.", "structure": {"cell": {"a": 4.432, "c": 8.871}, "sites": [["Ga", "4a", 0, 0, 0], ["Al", "4b", 0, 0, 0.5], ["N", "8d", 0.2626, 0.25, 0.125]], "relaxed_in": "r²SCAN", "starting_structure": "a calculated one from the Alexandria database"}, "values": {"trapping_energy_eV": 0.0}, "ground_state": {"method": "r²SCAN", "program": "our DFT code", "energy_above_hull_meV_per_atom": 14, "magnetic_order": "none"}, "notes_on_the_results": {"notes": ["The supercell has 80 atoms, and its images lie 9.9 Å apart. In that cell, at one mean-value k-point, away from Γ, VASP relaxed one starting distortion with PBEsol, in which it never bound the hole, and then that one with r²SCAN. In r²SCAN, at that k-point, the undistorted cell's highest filled orbital is 85% on N and 13% on Ga, counting only what lies within spheres about the atoms.", "No self-trapped hole was found. From the likeliest starting structure it spread too far to count as localised in both functionals, even when the forces that it exerts on the atoms were artificially increased. So the trapping energy is given as 0. A large polaron, wider than the cell, isn't ruled out.", "The remaining notes are on the crystal's structure and ground state.", "Another structure of this formula, one from the Materials Project in space group P3m1, lies 6 meV per atom below the crystal."]}, "run_times": {"this_property": ["Our DFT code, r²SCAN single point (8 atoms, 5×5×5 k-mesh): 5 s on 4 vCPUs (AMD EPYC).", "Our DFT code, r²SCAN DFPT Γ-point phonons, permittivity and Born charges with their ground state (8 atoms, 5×5×5 k-mesh, further k-points of its own for the field's response): 22 s on 4 vCPUs (AMD EPYC).", "pydefect, finite-size charge corrections, 2 runs: 2 to 3 s each on 4 vCPUs."]}}